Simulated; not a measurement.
{"property": "capture of carriers at a defect's level", "host": "bixbyite In₂O₃", "formula": "In2O3", "space_group": "Ia-3", "defect": "Zn on a site of In next to an interstitial F", "symbol": "Zn_In–F_i", "level": "(-1/-2)", "lies_on": "site 1 of In's 2 kinds (6 O at a mean 2.18 Å in the crystal)", "series": ["Capture at the levels of Zn_In–F_i in bixbyite In₂O₃", "Capture at the (-1/-2) level of Zn_In in bixbyite In₂O₃, alone and with a neighbouring defect", "Capture at the (-1/-2) level of F_i in bixbyite In₂O₃, alone and with a neighbouring defect"], "method": "Every value is calculated by DFT, and not measured, in our plane-wave PAW DFT code. Each is under its method's name: the screened hybrid HSE06; DD-r²SCAN, which is r²SCAN with a share of 1/ε∞ = 0.232 of unscreened exact exchange; the middle-range hybrid HISS; or plain r²SCAN, whose gap is too narrow. The cell has 160 sites, on r²SCAN's lattice, with one mean-value k-point and smooth cutoffs centred on 510 eV (HSE06 and HISS) and 570 eV (DD-r²SCAN and r²SCAN). Each charge's start came from a search of many sites, shapes and spins in r²SCAN and HSE06, on an earlier build. HSE06 relaxed those starts. To find two states that a downhill path joins, one charge's structure is then given the other charge and relaxed. Each method relaxed both states at those spins, and followed each along the line through the minima, with closed shells kept unpolarised. Lower electronic states were searched for at both minima's structures, and not at the other points. The points take a looser SCF tolerance than the default, which moved a test's energy by under 0.2 meV. Where the carrier leaves its orbital on the defect, the difference of the two curves is extended as a straight line. Levels have Kumagai and Oba's correction (Phys. Rev. B 89, 195205), and count from that method's own band edges. The ions beyond the cell are added, as a second vibration that a point charge displaces, to the relaxation energies, Huang–Rhys factors, light, barriers and cross-sections. Cross-sections follow Alkauskas, Yan and Van de Walle (Phys. Rev. B 90, 075202), on each method's anharmonic curves. All take HSE06's electron–phonon coupling with the bands within 26 meV of the edge, uncorrected for the cell's charge, and a point charge's Sommerfeld factor at HSE06's harmonic mean mass. That analysis is by our own code. There is no spin–orbit coupling, dispersion term, vibrational entropy or narrowing of the gap by vibrations.", "lab_check": {"result": "This kind missed most of the marks that were set before it was compared with measurements. Only its levels passed. The figures are HSE06's, mostly for Si, Ge and GaN, and no gate oxide or silicon nitride was checked.", "levels": "Passed in HSE06 and DD-r²SCAN, and missed in the other two. 55 of 57 were found, and missed by 0.13 eV on average (10% of the gap), and by up to 0.67. DD-r²SCAN's missed by 0.13, HISS's by 0.18 and r²SCAN's by 0.28. Differences within a host missed by 0.14 eV, which is 90% of their mean size, though those over 0.2 eV had the right sign in 93% of pairs. The only three in oxides (Ga₂O₃ and ZnO) were all about 0.4 eV too shallow (34 to 71% of their depth). HSE06's gaps of GaN and AlN are 8% too narrow, and the other hybrids' 5 to 16% too wide. Oxides' gaps may be further off.", "relaxation_energies": "Missed. 20 were too large by 0.17 eV on average (53% of the measured mean), as an offset and not a factor, and the other hybrids' were larger still. In GaN about 0.07 eV of that comes from how the measured ones are defined. Changes within a host were good to 28%, and those over 0.1 eV had the right sign in 96% of pairs. Ten phonon energies were 37% too low, largely as they leave out the ions beyond the cell.", "light": "Missed. All 16 energies were too low, by 0.45 eV on average (17%; DD-r²SCAN's missed by 12% and HISS's by 11%) and by up to 1.3 in ZnO, though changes over 0.2 eV within a host all had the right sign. Ten widths in GaN were within 11% on average, but their order was unreliable.", "cross_sections": "Missed badly. 30 of 44 got a value. The 16 that release under three times their relaxation energy were off by a median factor of 10, and by up to 10⁵. The other 14 were off by a median factor of about 6,000, and by up to 10¹⁰ or more, nearly all too low, as were all 7 at attractive centres.", "barriers": "Missed. The cross-sections' own had a value for only 11, which missed by 0.02 eV on average, or as much as their size. Of the 16 classical barriers on the curves, 8 were under 0.1 eV, and the rest were 0.12 to 2.3 eV. So a high barrier or a small cross-section here doesn't show that the real capture is slow."}, "known_error": "A random sample, of 69 levels of 25 defects, was repeated in HSE06 in a cell about twice as large, at one k-point. In gaps over 2 eV the levels moved by 0.3% of the gap on average, the relaxation energies by 1.5% of their mean and the barriers by 5% of theirs. In narrower gaps those were 1.3%, 7% and 27%, the last mostly in a few cases. Cross-sections typically moved under twofold, but at worst by over 10⁵ (in Ge). By the later, fuller set of those repeats, about one in nine distances between the minima, and one in seven Huang–Rhys factors, moved by 10% or more. Searching 26 crossings in all coordinates changed their barriers by about 20% of their mean, and lowered 5 by over 0.1 eV. In a small cell, VASP's HSE06 repeated 172 sums of the two relaxation energies to 0.3% of their mean in the wider gaps, and to 0.5% in the narrower. In one more it ended in another electronic state, and was 55% higher. A barrier that rests on an extended curve is rough. Searching 61 defects again, with three times the random moves, found a lower state at 7 of their 183 stable charges (4%).", "definitions": "Q is the mass-weighted distance along the straight line from the higher charge's minimum (x = 0) to the lower's (x = 1). A charge's relaxation energy is its energy at the other's structure above its own minimum. Its phonon energy is from the cell's curvature along Q about that minimum, and its Huang–Rhys factor counts the phonons in its relaxation. A barrier on the curves is the least classical energy at which the two states meet, with the carrier at its band's edge. Tunnelling or a crossing off the line can make a real activation energy far lower, and a repulsive centre's field adds to it. Marcus's is (released − λ)²/4λ, for the mean relaxation energy λ, where the two are within twofold. A capture is inverted if it releases more than the final charge's relaxation energy. Light's energies are vertical ones, between the level and that band's edge. They're given where they lie in the gap and both charges keep the carrier on the defect, and don't show that it glows. A width is at half height, for a Gaussian. It takes one vibration along the line for all those in the cell, and so is narrower than they would give wherever soft and stiff ones both take part. A cross-section is for direct capture by many phonons alone, into one final structure, and is the coefficient over √(3kT/m), with the density-of-states mass. It leaves out capture through excited or hydrogen-like states, other vibrations, Auger capture and light, so a real one can be far larger. The carrier is taken to be in its band, though many oxides trap holes by themselves. A host's atom between the sites, with an empty site beside it, has sometimes just swung aside by about 1 Å, with its bonds whole. A small v is a vacancy.", "notes_with_values_in_HSE06_unless_they_name_another_method": ["In this host HSE06 traps a hole with no defect, about 0.12 eV from its band's edge. So a defect binds one only by as much as its level is deeper than that.", "Some of these results are doubtful; see the notes after them."], "band_gap_eV": {"HSE06": 2.6, "DD-r²SCAN": 3.52, "HISS": 3.55, "r²SCAN": 1.67}, "level_above_valence_band_eV": {"HSE06": 1.69, "DD-r²SCAN": 2.27, "HISS": 2.25, "r²SCAN": 1.01}, "distance_between_the_minima_u½Å": {"HSE06": 5.65, "DD-r²SCAN": 5.58, "HISS": 5.63, "r²SCAN": 5.02}, "longest_move_of_an_atom_Å": {"HSE06": 0.67, "DD-r²SCAN": 0.65, "HISS": 0.63, "r²SCAN": 0.62}, "part_of_each_relaxation_energy_from_ions_beyond_the_cell_eV": 0.22, "states": [{"charge": -1, "net_spin_μB": 1, "structure_in_HSE06": "One F lies between the sites, with 3 In at 2.12 to 2.57 Å and 4 O at 2.33 to 2.72 Å. One Zn lies on a 6-fold site of In, with 6 O at 2.01 to 2.29 Å. Those two atoms are 3.86 Å apart. Of the host's other atoms, these have drawn apart: In–O from 2.21 to 3.12 Å.", "relaxation_energy_eV": {"HSE06": 1.06, "DD-r²SCAN": 1.29, "HISS": 1.53, "r²SCAN": 0.52}, "phonon_energy_meV": {"HSE06": 20, "DD-r²SCAN": 21, "HISS": 22, "r²SCAN": 15}, "Huang_Rhys_factor": {"HSE06": 45.0, "DD-r²SCAN": 54.0, "HISS": 63.0, "r²SCAN": 22.0}}, {"charge": -2, "net_spin_μB": 0, "structure_in_HSE06": "One F lies between the sites, with 4 In at 2.21 to 2.47 Å and 6 O at 2.45 to 2.56 Å. One Zn lies on a 6-fold site of In, with 6 O at 2.01 to 2.24 Å. Those two atoms are 4.19 Å apart.", "relaxation_energy_eV": {"HSE06": 1.69, "DD-r²SCAN": 1.75, "HISS": 1.81, "r²SCAN": 1.35}, "phonon_energy_meV": {"HSE06": 28, "DD-r²SCAN": 28, "HISS": 28, "r²SCAN": 27}, "Huang_Rhys_factor": {"HSE06": 56.0, "DD-r²SCAN": 57.0, "HISS": 60.0, "r²SCAN": 46.0}}], "electron_capture": {"reaction": "Zn_In–F_i(-1) + e⁻ → Zn_In–F_i(-2)", "centre": "repulsive", "energy_released_eV": {"HSE06": 0.92, "DD-r²SCAN": 1.25, "HISS": 1.29, "r²SCAN": 0.66}, "barrier_on_the_curves_eV": {"DD-r²SCAN": 0.05, "HISS": 0.05, "r²SCAN": 0.06}, "Marcus's_barrier_eV": {"HSE06": 0.04, "DD-r²SCAN": 0.01, "HISS": 0.02}, "absorbed_light_that_frees_the_carrier_eV": {"HSE06": 1.98, "DD-r²SCAN": 2.54, "HISS": 2.83, "r²SCAN": 1.18}, "doubts_on_the_cross_section": "With the coupling at Zn_In–F_i(-1) instead, HSE06 gives 8.1e-20 cm².", "direct_multiphonon_cross_section_at_300_K_cm²": {"HSE06": 1.9e-18, "DD-r²SCAN": 2e-17, "HISS": 2.1e-17, "r²SCAN": 6.1e-18}, "its_range_among_the_hybrids_in_decades": 1.0, "in_HSE06": {"coupling_eV_per_u½Å": 0.011, "coupling_taken_at": "Zn_In–F_i(-2)", "Sommerfeld_factor_at_300_K": 0.035, "coefficient_at_300_K_cm³_per_s": 4.7e-11, "cross_section_cm²": {"150 K": 6.4e-20, "450 K": 7.3e-18}, "its_activation_energy_near_300_K_eV": 0.1}}, "hole_capture": {"reaction": "Zn_In–F_i(-2) + h⁺ → Zn_In–F_i(-1)", "centre": "attractive", "energy_released_eV": {"HSE06": 1.69, "DD-r²SCAN": 2.27, "HISS": 2.25, "r²SCAN": 1.01}, "barrier_rests_on_an_extended_curve_in": "HSE06, DD-r²SCAN, HISS and r²SCAN", "barrier_on_the_curves_eV": {"DD-r²SCAN": "0.4 to 0.6, by where the extension begins", "HISS": "0.1 to 0.3, by where the extension begins"}, "Marcus's_barrier_eV": {"HSE06": 0.02, "DD-r²SCAN": 0.09, "HISS": 0.05}, "emitted_light_eV": {"HSE06": 0.63, "DD-r²SCAN": 0.98, "HISS": 0.72, "r²SCAN": 0.49}, "its_width_at_0_K_eV": {"HSE06": 0.33, "DD-r²SCAN": 0.34, "HISS": 0.36, "r²SCAN": 0.31}, "doubts_on_the_cross_section": "In HSE06 and r²SCAN the curves cross close to the minimum at which the coupling was taken, where a coupling that is linear in the move vanishes, so the cross-section may be off tenfold or more, mostly by being too small. An attractive centre often captures much faster through its hydrogen-like states.", "direct_multiphonon_cross_section_at_300_K_cm²": {"HSE06": 3.3e-16, "r²SCAN": 1.2e-15}, "in_HSE06": {"coupling_eV_per_u½Å": 0.022, "coupling_taken_at": "Zn_In–F_i(-2)", "Sommerfeld_factor_at_300_K": 65.0, "coefficient_at_300_K_cm³_per_s": 1.7e-09, "cross_section_cm²": {"150 K": 2.3e-16, "450 K": 5.9e-16}, "its_activation_energy_near_300_K_eV": 0.03}}, "agreement_between_methods": {"the_level_lies": {"in the gap's upper half": "HSE06, DD-r²SCAN, HISS and r²SCAN"}, "the_lower_barrier_on_the_curves_is": {"the electron's": "HSE06 and r²SCAN"}, "the_electron's_capture_is": {"not inverted": "HSE06, DD-r²SCAN, HISS and r²SCAN"}, "the_hole's_capture_is": {"inverted": "HSE06, DD-r²SCAN, HISS and r²SCAN"}, "range_of_λ_among_the_hybrids_as_percent_of_its_mean": 19}, "atoms_in_HSE06": {"orbital_that_takes_the_carrier": "By Löwdin's projections at x = 0.5 and one k-point, which can make like atoms differ, it has 69% on O1 (mostly p) and 7% on O6 (mostly p), and 1% on the half of the atoms that is furthest from the defect.", "bonds_and_near_distances_that_change_most_Å_from_-1_to_-2": ["In1–O1 3.119 → 2.278", "In4–F1 3.060 → 2.465", "In3–F1 2.572 → 2.220", "In1–O10 2.159 → 2.319", "In5–O1 2.270 → 2.132", "O2–Zn1 2.021 → 2.134"], "columns": "atom | place at x = 0, in Å from the defect's middle | move to x = 1, in Å | moments at x = 0 and 1, in μB | Bader charges likewise", "nearest_atoms": ["F1 | 0.80 1.53 -0.87 | -0.12 0.65 0.10 | 0.05 0.00 | -0.79 -0.82", "Zn1 | -0.80 -1.53 0.87 | -0.02 0.09 -0.14 | 0.01 0.00 | 1.39 1.38", "O1 | -0.43 -0.45 -0.79 | 0.48 0.24 0.19 | 0.82 0.00 | -0.77 -1.30", "O2 | -1.76 -2.83 2.07 | 0.01 0.01 -0.01 | 0.00 0.00 | -1.31 -1.31", "In1 | 1.87 0.87 0.85 | -0.21 -0.10 -0.18 | 0.00 0.00 | 2.00 2.01", "O3 | 0.59 -0.42 2.05 | -0.04 -0.02 0.09 | 0.00 0.00 | -1.31 -1.31", "In2 | -0.83 1.17 -2.22 | 0.09 -0.05 0.14 | 0.01 0.00 | 2.03 2.01", "O4 | -2.22 -0.07 1.74 | -0.01 0.00 -0.02 | 0.00 0.00 | -1.31 -1.31", "O5 | 0.64 -2.81 -0.24 | -0.01 -0.04 -0.01 | 0.00 0.00 | -1.30 -1.31", "O6 | -2.16 -2.43 -0.73 | -0.01 0.00 0.03 | 0.07 0.00 | -1.28 -1.31", "O7 | 3.04 2.35 -0.14 | 0.00 -0.07 0.01 | 0.00 0.00 | -1.30 -1.30", "O8 | 0.54 2.79 -3.07 | 0.04 0.01 -0.06 | 0.00 0.00 | -1.30 -1.31", "In3 | 2.06 3.58 -1.77 | 0.00 0.02 0.00 | 0.00 0.00 | 2.00 2.01", "O9 | -1.81 2.25 -0.64 | -0.06 -0.02 0.02 | 0.00 0.00 | -1.31 -1.31", "In4 | -0.77 3.63 0.71 | 0.04 -0.03 -0.04 | 0.00 0.00 | 1.99 2.00", "In5 | 1.35 -1.46 -1.78 | 0.00 0.00 0.02 | 0.01 0.00 | 1.97 1.96", "O10 | 3.38 -0.01 2.11 | -0.05 0.01 -0.03 | 0.00 0.00 | -1.31 -1.32"]}, "curves_in_HSE06": {"columns": "x | Q in u½Å | the cell's energy in eV above its own minimum, of Zn_In–F_i(-1) | of Zn_In–F_i(-2). Brackets mark a point that the curve leaves out, as one charge's electrons are changing their state there or before it, and a dash one that wasn't obtained.", "points": ["-1.12 | -6.33 | 2.612 | (5.489)", "-0.85 | -4.79 | 1.418 | (4.253)", "-0.58 | -3.29 | 0.626 | 3.222", "-0.31 | -1.78 | 0.170 | 2.342", "0.00 | 0.00 | 0.000 | 1.469", "0.17 | 0.94 | 0.041 | 1.084", "0.33 | 1.88 | 0.152 | 0.750", "0.50 | 2.82 | 0.313 | 0.464", "0.67 | 3.77 | 0.491 | 0.232", "0.83 | 4.71 | 0.657 | 0.066", "1.00 | 5.65 | 0.840 | 0.000", "1.25 | 7.07 | (1.300) | 0.233", "1.39 | 7.84 | – | 0.655", "1.53 | 8.63 | – | 1.470", "1.65 | 9.32 | – | 2.682"]}, "host_crystal": {"primitive_cell_Å": ["5.0785 5.0785 5.0785", "5.0785 -5.0785 -5.0785", "-5.0785 5.0785 -5.0785"], "supercell_matrix": [[-1, 1, 0], [-1, -1, -2], [-1, -2, -1]], "nearest_image_Å": 14.4, "means_over_directions_in_r²SCAN": {"optical_permittivity": 4.31, "static_permittivity": 10.5, "mean_longitudinal_optical_phonon_meV": 70}, "masses_of_one_band_and_valley_in_HSE06": {"electron": {"density_of_states": 0.22, "harmonic_mean": 0.22}, "hole": {"density_of_states": 5.0, "harmonic_mean": 4.4}}}, "notes_on_the_results": {"notes_with_values_in_HSE06_unless_they_name_another_method": ["In the search for starts this pair at -2 lay above its separated parts at every Fermi level, so there it isn't bound, and would last only while they can't move.", "In HSE06, DD-r²SCAN, HISS and r²SCAN an atom moves by over 0.6 Å, so one straight vibration describes the change only roughly."]}, "run_times": ["HSE06 relaxation and search for lower electronic states in our DFT code, 3 runs (161 atoms): 25 to 36 s each on one H100.", "HSE06 in our DFT code: both charges' relaxations, the points of both curves, and the searches for lower electronic states (161 atoms): 254 s on one H100.", "HSE06 relaxation of the perfect supercell, and band edges in the primitive cell, in our DFT code (160 atoms): 18 s on one H200.", "HSE06 electron–phonon couplings with the band edges in our DFT code (161 atoms): 250 s on one H100.", "DD-r²SCAN in our DFT code: both charges' relaxations, the points of both curves, and the searches for lower electronic states (161 atoms): 358 s on one H100.", "DD-r²SCAN relaxation of the perfect supercell, and band edges in the primitive cell, in our DFT code (160 atoms): 16 s on one H100.", "HISS in our DFT code: both charges' relaxations, the points of both curves, and the searches for lower electronic states (161 atoms): 323 s on one H100.", "HISS relaxation of the perfect supercell, and band edges in the primitive cell, in our DFT code (160 atoms): 38 s on one H200.", "r²SCAN in our DFT code: both charges' relaxations, the points of both curves, and the searches for lower electronic states (161 atoms): 1,298 s on 32 vCPUs (Intel Xeon 6975P-C).", "r²SCAN relaxation of the perfect supercell, and band edges in the primitive cell, in our DFT code (160 atoms): 84 s on 32 vCPUs (Intel Xeon)."]}